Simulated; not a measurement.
{"material": "amorphous SiO₂/largely crystalline HfO₂ with an oxide layer of 50% Ga and 50% Sr", "family": "dipole layers between amorphous silica and largely crystalline hafnia", "design": {"dopant": "Sr", "codopant": "Ga", "share": 50}, "added_cations_1e14_per_cm2": {"Ga": 3.63, "Sr": 3.63}, "method": "Learned potentials made this structure. NEP89 quenched the two films, and PET-MAD relaxed them, and then, with every mass set to 25 u, melted the middle of the stack at 5000 K, held it at 3200 K for 4.5 ps, cooled it to 1400 K in 9 ps and then to 100 K, and relaxed it. r²SCAN at 500 eV (PAW, Γ point, dipole correction) then relaxed it for up to 12 steps, towards 0.12 eV/Å. Atoms tagged 0 stayed where the potentials put them, and those tagged 2 moved as one body. The undoped stacks' and crystalline oxides' values were calculated beforehand in the DFT code, with the same PAW files. A threshold shift is the vacuum step of a blank, which is the same stack with a layer of HfO₂, less this stack's.", "check_against_measurements": "This method missed its check: for six elements, differences between mean shifts were 0.32 V off, where 0.25 was allowed and predicting no change gives 0.44. That supports a large change's direction, and not its size. The other quantities are unchecked. No measured shift was compared for Ga. Measured with Sr alone, in other stacks: the most negative of five caps of unknown dose (Kirsch et al., Applied Physics Letters, 2008), whose shifts were 0.25 to 0.6 V in size (Sivasubramani et al., VLSI Symposium 2007).", "limits": "There is no silicon channel, gate metal or fixed charge, and the layer was put at the interface by hand. The potentials have no explicit long-range electrostatics. PET-MAD's energies favour large dipoles more than r²SCAN's do, so it probably exaggerates differences between layers. The slab's free faces can set its gap. The melt's height is fixed by an assumed volume for each oxide, which the added thickness mostly repeats.", "note": "This is one small glass. Its step scatters from glass to glass by 0.6 to 1.2 V, depending on the layer, so only the mean of many is a prediction. A state's shares are as the DFT code divides it among the atoms, and another division would give other shares.", "zero_of_the_shifts": "The blank only adds HfO₂ to HfO₂, which should shift nothing, yet its vacuum step lies 0.26 ± 0.05 V from that of the stack with no layer, for an unknown cause. So the zero of these shifts is unsure by about that much, and those from the blank were mostly more negative than the measured ones.", "threshold_shift_of_all_cells_V": {"mean": -0.615, "standard_error": 0.08, "cells": 128, "mean_from_the_stack_with_no_layer": -0.35}, "r2SCAN": {"vacuum_step_hafnia_less_silica_eV": -0.661, "slab_gap_eV": 3.988, "highest_filled_state_shares": {"O": 0.92, "Si": 0.0, "Hf": 0.02, "Ga": 0.03, "Sr": 0.02}, "lowest_empty_state_shares": {"O": 0.63, "Si": 0.12, "Hf": 0.06, "Ga": 0.11, "Sr": 0.07}, "threshold_shift_V": -0.441, "largest_force_left_eV_per_angstrom": 1.057, "dopants": {"Ga": {"effective_coordination_number": 4.85, "oxygen_bond_angstrom": 1.923, "share_of_its_oxygens_on_Si": 0.13, "share_of_its_oxygens_on_Hf": 0.73}, "Sr": {"effective_coordination_number": 4.34, "oxygen_bond_angstrom": 2.441, "share_of_its_oxygens_on_Si": 0.38, "share_of_its_oxygens_on_Hf": 0.62}}, "Si_O_Si_bridges": 45, "oxygens_on_one_Si": 6, "O_O_bonds": 0}, "structure_from_the_learned_potentials": {"cell_angstrom": [10.5, 10.5, 29.0], "elements": "O Si O Si O O Si Si O Si O Si O O O O Si O O O O Si Si O O O Si O O O O O Si O O O O Si O O O O Si O O Si Si Si O O O Si O O Si O O O O O O Si Si O O O O O Si Si Si Si O O O O O Hf O Hf O Hf O O O O Hf O O O Hf O O O Hf Hf O O O O O Hf O O O Hf O O O O O Hf Hf Hf Hf Hf Hf O O Hf O O O O Hf Hf O Hf O O Hf O Hf O O O O Hf Hf Hf O O O O O Ga Sr O O Ga Sr O Sr O O Ga O Ga O O Sr O", "tags": "110001111000001110101000011001101010100010010100000011001001111111111100121211121111221212211211111221221222122112122122212212122222111122121211111111111111111111", "positions_angstrom": [[6.716, 7.148, 13.536], [6.768, 2.166, 11.4], [5.775, 4.204, 5.711], [0.482, 7.724, 6.355], [7.397, 4.171, 7.721], [3.02, 3.768, 10.112], [5.595, 10.119, 11.046], [5.545, 7.47, 12.534], [6.614, 3.226, 12.616], [7.151, 4.893, 6.274], [1.87, 5.605, 8.59], [2.647, 4.184, 8.6], [4.549, 8.046, 6.612], [10.038, 4.964, 7.586], [6.892, 2.624, 9.838], [9.258, 5.9, 12.523], [6.589, 6.415, 9.912], [0.224, 9.252, 5.81], [7.658, 7.699, 9.92], [6.677, 8.81, 7.725], [5.501, 1.143, 11.549], [1.114, 0.074, 6.263], [10.056, 5.0, 5.955], [2.691, 8.866, 8.516], [0.391, 0.531, 7.631], [2.182, 5.324, 12.014], [2.958, 3.885, 11.722], [0.072, 7.45, 7.93], [1.223, 1.496, 5.482], [10.167, 5.871, 10.078], [2.442, 10.394, 13.12], [8.544, 4.627, 5.45], [2.778, 9.206, 10.095], [0.797, 4.043, 5.474], [0.227, 1.263, 12.229], [3.434, 2.932, 5.766], [6.872, 10.161, 10.032], [5.918, 7.465, 7.244], [4.088, 4.281, 7.865], [10.306, 6.548, 5.472], [5.554, 6.654, 11.114], [8.363, 1.619, 7.816], [0.286, 5.98, 8.611], [9.553, 3.551, 11.242], [2.669, 10.062, 6.316], [9.125, 5.144, 11.125], [9.507, 0.617, 8.438], [7.537, 9.067, 9.071], [5.611, 6.534, 8.536], [2.092, 7.518, 6.303], [8.942, 9.605, 8.543], [4.738, 3.371, 6.668], [8.158, 1.398, 11.825], [9.872, 1.3, 9.84], [7.131, 2.637, 8.206], [1.788, 3.089, 7.728], [1.523, 7.35, 13.45], [5.706, 2.26, 7.439], [6.842, 6.506, 6.306], [5.927, 9.067, 12.22], [4.341, 9.569, 10.255], [9.605, 1.925, 11.288], [5.365, 3.585, 13.683], [7.632, 5.248, 10.364], [4.269, 4.123, 12.616], [2.394, 7.872, 10.97], [4.007, 7.231, 12.98], [1.972, 0.045, 10.594], [1.806, 0.89, 12.022], [2.558, 6.908, 12.292], [1.808, 2.898, 6.09], [3.081, 8.616, 6.95], [0.001, 10.471, 17.854], [1.861, 9.033, 23.546], [2.053, 1.236, 15.632], [5.361, 9.03, 23.542], [5.326, 5.466, 19.874], [0.119, 6.764, 19.485], [8.942, 7.938, 19.39], [3.612, 2.633, 23.108], [1.976, 2.787, 19.294], [3.546, 1.481, 19.416], [5.312, 0.2, 19.759], [4.087, 2.628, 17.501], [3.614, 4.103, 21.717], [7.113, 4.101, 21.726], [3.952, 1.29, 15.978], [1.87, 6.59, 23.49], [1.631, 7.999, 18.95], [0.111, 4.106, 21.729], [7.111, 2.628, 23.112], [6.998, 5.459, 17.973], [5.296, 7.966, 19.682], [8.861, 6.589, 23.497], [5.382, 4.097, 18.299], [0.134, 1.412, 19.338], [3.329, 0.14, 17.884], [5.141, 10.234, 16.149], [3.8, 8.088, 17.656], [1.865, 3.781, 23.538], [7.115, 1.376, 21.526], [5.328, 9.465, 18.026], [3.62, 6.631, 21.531], [0.104, 1.38, 21.531], [0.135, 5.526, 17.89], [5.364, 5.22, 22.014], [0.109, 9.351, 21.732], [7.114, 6.629, 21.535], [6.92, 8.168, 17.786], [3.61, 9.351, 21.725], [8.859, 3.78, 23.546], [8.845, 4.215, 18.066], [1.794, 4.291, 17.967], [3.613, 7.882, 23.118], [3.612, 6.842, 19.308], [0.111, 7.884, 23.125], [8.861, 5.221, 22.021], [1.837, 0.341, 19.968], [5.362, 1.337, 23.478], [7.111, 7.881, 23.122], [3.61, 1.376, 21.526], [8.863, 0.209, 19.89], [7.113, 9.348, 21.727], [5.363, 6.587, 23.491], [8.668, 9.456, 18.095], [0.11, 2.633, 23.116], [5.364, 2.747, 19.738], [5.362, 10.465, 22.008], [0.113, 6.632, 21.54], [8.859, 9.032, 23.55], [1.86, 10.468, 22.014], [5.359, 3.779, 23.538], [7.025, 6.878, 19.424], [1.862, 5.547, 19.858], [8.895, 2.701, 19.536], [8.854, 5.451, 19.839], [1.86, 1.341, 23.482], [8.86, 10.468, 22.015], [7.158, 1.62, 19.414], [1.864, 5.222, 22.016], [3.63, 5.266, 17.934], [8.857, 1.338, 23.489], [1.417, 9.072, 15.902], [7.076, 2.971, 17.757], [0.056, 2.838, 17.729], [10.19, 10.037, 15.656], [7.062, 6.463, 15.746], [2.426, 2.404, 12.125], [7.15, 0.269, 17.907], [1.514, 9.112, 14.021], [7.587, 2.482, 15.36], [9.037, 8.746, 16.282], [8.64, 8.318, 12.548], [10.217, 9.417, 13.874], [1.513, 4.016, 15.941], [0.658, 2.339, 15.973], [4.949, 2.21, 14.469], [2.186, 9.163, 17.581], [8.822, 4.525, 16.054], [5.963, 4.513, 14.825], [0.117, 5.627, 14.764], [9.724, 1.342, 15.425]]}, "structure_after_r2SCAN": {"cell_angstrom": [10.5, 10.5, 29.0], "elements": "O Si O Si O O Si Si O Si O Si O O O O Si O O O O Si Si O O O Si O O O O O Si O O O O Si O O O O Si O O Si Si Si O O O Si O O Si O O O O O O Si Si O O O O O Si Si Si Si O O O O O Hf O Hf O Hf O O O O Hf O O O Hf O O O Hf Hf O O O O O Hf O O O Hf O O O O O Hf Hf Hf Hf Hf Hf O O Hf O O O O Hf Hf O Hf O O Hf O Hf O O O O Hf Hf Hf O O O O O Ga Sr O O Ga Sr O Sr O O Ga O Ga O O Sr O", "tags": "110001111000001110101000011001101010100010010100000011001001111111111100121211121111221212211211111221221222122112122122212212122222111122121211111111111111111111", "positions_angstrom": [[6.413, 7.029, 13.481], [6.646, 2.183, 11.378], [5.775, 4.204, 5.711], [0.482, 7.724, 6.355], [7.397, 4.171, 7.721], [3.009, 3.655, 10.053], [5.497, 10.1, 11.008], [5.351, 7.487, 12.441], [6.347, 3.163, 12.64], [7.151, 4.893, 6.274], [1.87, 5.605, 8.59], [2.647, 4.184, 8.6], [4.549, 8.046, 6.612], [10.038, 4.964, 7.586], [6.832, 2.651, 9.821], [9.055, 5.878, 12.521], [6.561, 6.43, 9.903], [0.224, 9.252, 5.81], [7.635, 7.691, 9.898], [6.677, 8.81, 7.725], [5.398, 1.134, 11.454], [1.114, 0.074, 6.263], [10.056, 5.0, 5.955], [2.691, 8.866, 8.516], [0.391, 0.531, 7.631], [2.018, 5.209, 11.781], [2.826, 3.792, 11.636], [0.072, 7.45, 7.93], [1.223, 1.496, 5.482], [10.118, 5.84, 10.06], [2.416, 10.438, 13.194], [8.544, 4.627, 5.45], [2.646, 9.145, 10.098], [0.797, 4.043, 5.474], [0.12, 1.367, 12.265], [3.434, 2.932, 5.766], [6.756, 10.135, 9.977], [5.918, 7.465, 7.244], [4.088, 4.281, 7.865], [10.306, 6.548, 5.472], [5.452, 6.693, 11.019], [8.363, 1.619, 7.816], [0.286, 5.98, 8.611], [9.458, 3.568, 11.21], [2.669, 10.062, 6.316], [9.031, 5.161, 11.102], [9.507, 0.617, 8.438], [7.537, 9.067, 9.071], [5.611, 6.534, 8.536], [2.092, 7.518, 6.303], [8.942, 9.605, 8.543], [4.738, 3.371, 6.668], [8.032, 1.425, 11.78], [9.834, 1.301, 9.851], [7.131, 2.637, 8.206], [1.788, 3.089, 7.728], [1.35, 7.14, 13.24], [5.706, 2.26, 7.439], [6.842, 6.506, 6.306], [5.843, 9.075, 12.214], [4.186, 9.504, 10.36], [9.491, 1.95, 11.285], [4.994, 3.365, 13.608], [7.554, 5.229, 10.334], [4.044, 4.164, 12.568], [2.166, 7.75, 10.779], [3.774, 7.281, 12.762], [1.775, -0.105, 10.677], [1.645, 0.828, 12.045], [2.37, 6.78, 12.074], [1.808, 2.898, 6.09], [3.081, 8.616, 6.95], [-0.447, 9.968, 17.226], [1.409, 8.456, 22.765], [1.08, 0.932, 15.299], [4.909, 8.454, 22.761], [4.926, 4.956, 19.026], [-0.311, 6.147, 18.701], [8.549, 7.339, 18.446], [3.16, 2.056, 22.327], [1.486, 2.191, 18.718], [3.149, 1.096, 18.679], [4.887, -0.317, 18.975], [3.256, 2.383, 16.786], [3.162, 3.526, 20.936], [6.662, 3.524, 20.945], [3.104, 0.878, 15.253], [1.418, 6.013, 22.71], [1.221, 7.438, 18.419], [-0.341, 3.528, 20.949], [6.659, 2.052, 22.332], [6.712, 4.974, 17.208], [4.912, 7.462, 18.91], [8.409, 6.012, 22.717], [4.947, 3.74, 17.338], [-0.333, 0.918, 18.629], [2.933, -0.162, 17.128], [4.674, 10.1, 15.414], [3.291, 7.772, 17.052], [1.413, 3.204, 22.757], [6.663, 0.799, 20.746], [4.877, 9.023, 17.211], [3.168, 6.054, 20.751], [-0.348, 0.802, 20.751], [-0.245, 5.035, 17.043], [4.912, 4.643, 21.233], [-0.343, 8.774, 20.951], [6.662, 6.052, 20.754], [6.495, 7.718, 16.939], [3.158, 8.774, 20.944], [8.407, 3.203, 22.765], [8.437, 3.58, 17.374], [1.493, 3.642, 17.241], [3.161, 7.305, 22.338], [3.166, 6.372, 18.57], [-0.341, 7.307, 22.345], [8.409, 4.644, 21.241], [1.395, -0.371, 19.102], [4.911, 0.76, 22.697], [6.66, 7.304, 22.341], [3.158, 0.799, 20.745], [8.364, -0.382, 19.106], [6.662, 8.771, 20.947], [4.911, 6.01, 22.711], [8.232, 8.932, 17.261], [-0.342, 2.056, 22.335], [4.872, 2.251, 18.819], [4.91, 9.888, 21.228], [-0.338, 6.055, 20.759], [8.407, 8.455, 22.769], [1.408, 9.891, 21.234], [4.907, 3.202, 22.758], [6.593, 6.382, 18.65], [1.431, 4.921, 19.079], [8.423, 2.123, 18.845], [8.48, 4.86, 19.097], [1.408, 0.764, 22.702], [8.408, 9.891, 21.235], [6.661, 1.104, 18.673], [1.412, 4.644, 21.235], [3.174, 4.914, 17.136], [8.406, 0.761, 22.708], [1.165, 8.722, 15.588], [6.64, 2.48, 17.084], [-0.327, 2.378, 17.129], [10.072, 9.943, 15.145], [7.244, 5.691, 15.023], [2.354, 2.3, 12.012], [6.744, -0.17, 17.083], [1.482, 8.869, 13.795], [6.619, 1.059, 15.048], [8.784, 8.464, 15.386], [8.456, 8.341, 12.786], [10.341, 9.395, 13.32], [1.128, 3.539, 15.19], [-0.319, 2.26, 15.158], [4.351, 1.954, 14.041], [1.583, 8.986, 17.408], [8.665, 3.572, 15.313], [5.376, 4.08, 14.978], [0.09, 5.577, 14.625], [8.976, 0.9, 14.873]]}, "run_times": ["melt and quench of 2 cells with the learned potential PET-MAD, 64 runs (162 atoms): 2,303 to 5,479 s each on 4 vCPUs (AMD EPYC, Intel Xeon).", "r²SCAN relaxation, 128 runs (162 atoms): 106 to 926 s each on 16 vCPUs (AMD EPYC, Intel Xeon).", "HSE06 single point, 4 runs (162 atoms): 407 to 569 s each on 16 vCPUs (AMD EPYC)."]}